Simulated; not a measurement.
{"formula": "CuAs2O4", "space_group": "P4_2/mbc", "property": "relaxed structure and ground state", "method": {"name": "vdW-DF2", "program": "VASP 6.6.1", "in_general": "The crystal is relaxed with density functional theory in VASP, a plane-wave PAW code, using vdW-DF2, a nonlocal van der Waals functional, with spin. DFT starts from a learned potential's guess (PET-MAD or PET-OMat) where that lies near the starting structure, and from the starting structure too where the guess goes far. A few collinear magnetic orders are tried wherever a moment survives, and the relaxation keeps the starting symmetry unless such an order lowers it. All this is at 0 K, for perfectly ordered crystals, without zero-point energy, spin–orbit coupling or a Hubbard U. VASP gives the energies, forces and stresses, and our own optimiser moves the atoms and the cell, with the stress corrected for the finite cutoff."}, "values": {"volume_Å3_per_atom": 16.87, "density_g_per_cm3": 3.9, "formation_energy_eV_per_atom": -1.149, "band_gap_eV": 0.96, "least_direct_gap_eV": 1.05, "magnetic_order": "antiferromagnetic", "net_spin_moment_μB_per_formula_unit": 0.0, "largest_atomic_spin_moment_μB": 0.61}, "structure": {"cell": {"a": 9.015, "c": 5.812}, "sites": [["Cu", "4d", 0, 0.5, 0.25], ["As", "8h", 0.1578, 0.2057, 0], ["O", "8g", 0.2078, 0.7078, 0.25], ["O", "8h", 0.1164, 0.4043, 0]], "relaxed_in": "vdW-DF2", "starting_structure": "a measured one from the Crystallography Open Database", "before_relaxation": {"space_group": "P4_2/mbc", "cell": {"a": 8.592, "c": 5.573}, "sites": [["Cu", "4d", 0, 0.5, 0.25], ["As", "8h", 0.1613, 0.2008, 0], ["O", "8g", 0.2034, 0.7034, 0.25], ["O", "8h", 0.1246, 0.4029, 0]]}}, "measured": ["Measured at an unlisted temperature: a = 8.592 Å and c = 5.573 Å (Pertlik, Mineralogy and Petrology, 1975; COD 9009582). The relaxed volume is 14.8% larger. In the measured cell, the relaxed fractional coordinates put every atom within 0.08 Å of its measured place."], "notes_on_the_results": {"notes": ["Relaxed CuAs₂O₄: space group P4_2/mbc, 28 atoms in the primitive cell, 16.87 Å³ per atom, 3.90 g/cm³", "Neighbours: Cu has 6 O (4 at 1.99 and 2 at 2.65 Å) [CuO₄ square, angles 86 to 94°]. As has 3 O (1 at 1.83 and 2 at 1.89 Å) [AsO₃ trigonal pyramid]. O1 has 2 As at 1.89 Å (127° apart) and 1 Cu at 2.65 Å. O2 has 1 As at 1.83 Å and 2 Cu at 1.99 Å. The shortest Cu–Cu distance is 2.91 Å.", "The strongest bonds, judged by their lengths, form chains, and the shortest contact between those is Cu–O at 2.65 Å.", "Formation energy: −1.149 eV per atom, from fcc Cu (space group Fm-3m), grey As (space group R-3m) and O₂ molecules.", "Magnetism: antiferromagnetic, with no net moment. Spins are opposed in all of the Cu–Cu pairs at 2.91 Å. The spins form alternating (101) layers, 2.4 Å apart. The moments within atomic spheres, whose radii are about 0.4 of each atom's shortest bond and so grow with it, are Cu ±0.61 μB.", "This is the lowest state found from 11 collinear starts. On the structure relaxed from parallel spins, rougher runs with fewer k-points give the states these energies in meV per Cu, by the share of Cu–Cu pairs that are opposed: this order (all at 2.89 Å and all at 6.36 Å), −6.1; half at 2.89 Å and none at 6.36 Å, −5.6; half at 2.89 Å and all at 6.36 Å, −5.5; all at 2.89 Å and half at 6.36 Å, −5.3; parallel, 0. With each relaxed and with the full k-points, this state lies 9.1 meV per Cu below parallel spins. The list leaves out further states, from −4.2 up.", "Band gap (vdW-DF2): 0.96 eV, indirect, from Γ to A. The least direct gap is 1.05 eV, at a point near k = (0.24, 0.24, 0.5). Here k is in the reciprocal axes of the conventional cell."]}, "run_times": {"this_calculation": ["VASP, vdW-DF2 single point, 15 runs: from 53 s (28 atoms, 24 k-points, light settings) to 13 min (56 atoms, 12 k-points, spin-polarised, light settings) on 32 vCPUs (AMD EPYC), summing to 80 min.", "The learned potential PET-OMat, finite-difference Hessian to precondition DFT's relaxation, 7 runs: from 7 s (28 atoms) to 12 s (56 atoms) on 4 vCPUs (AMD EPYC), summing to 65 s.", "VASP, vdW-DF2 relaxation, 7 runs (spin-polarised): from 8.3 min (28 atoms, 54 k-points, 3 steps) to 99 min (56 atoms, 18 k-points, 7 steps) on 32 vCPUs (AMD EPYC), summing to 3.8 h.", "VASP, vdW-DF2 single point with band energies (28 atoms, 72 k-points, bands at 70 k-points, spin-polarised): 11 min on 32 vCPUs (AMD EPYC).", "Together these used 170 vCPU-hours."]}}